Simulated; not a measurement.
{"series": "A radical breaks one of a surface atom's bonds (the surface: Ge(111), with one H on each top Ge atom; the site: 1; the bond: to *Ge (a back bond); the atom's end groups: Cl₃; the atom's bonds to the solid: 1; the atom that the radical attacks: the reacting one; the added atom: Ge)", "what_changes": "the etchant", "about": "These values are gathered from the members' own records, and the series may have further members that aren't given here. A pair of members is compared in the methods that have both. The methods disagree on it if two put it in opposite orders, each by more than any stated margin, and it's otherwise too close to tell if one is within that margin. Signs are counted likewise. A percentage is null where the mean size is within the margin. Agreement between methods doesn't show that they're right.", "quantities": [{"quantity": "the largest rise on the whole way from the reactants to the products, any desorption included, in eV", "methods_and_checks": [{"for": ["Cl"], "about": "Plane-wave PAW DFT on slabs in the DFT code, with no zero-point terms. A learned potential proposed the structures, r²SCAN+rVV10 converged them, and any other method is a single point on those. For five abstractions of H from silanes and germane by H or Br atoms in the gas, whose measured activation energies are 0.03 to 0.22 eV, r²SCAN+rVV10 and HSE06-D3(BJ) gave no barrier, and CCSD(T) on r²SCAN+rVV10's paths was 67% too low, so all missed our mark. The highest step of one atom's removal didn't predict the measured activation energies of eight whole etches of Si and SiO₂, and missed our mark. Three of those, all by halogens or their atoms, had a stage for which no path to a stable product was found, and the other five were off by 0.8 eV on average (about 80%). RPBE has no dispersion term, so can put a state that dispersion binds, as it does a large adsorbed molecule, far too high. The methods' agreement is therefore also counted without it."}, {"for": ["H"], "about": "Plane-wave PAW DFT on slabs in the DFT code, with no zero-point terms. A learned potential proposed the structures, r²SCAN+rVV10 converged them, and any other method is a single point on those. For five abstractions of H from silanes and germane by H or Br atoms in the gas, whose measured activation energies are 0.03 to 0.22 eV, r²SCAN+rVV10 and HSE06-D3(BJ) gave no barrier, and CCSD(T) on r²SCAN+rVV10's paths was 67% too low, so all missed our mark. The highest step of one atom's removal didn't predict the measured activation energies of eight whole etches of Si and SiO₂, and missed our mark. Three of those, all by halogens or their atoms, had a stage for which no path to a stable product was found, and the other five were off by 0.8 eV on average (about 80%). RPBE has no dispersion term, so can put a state that dispersion binds, as it does a large adsorbed molecule, far too high. The methods' agreement is therefore also counted without it. A value “on a cluster” is a hybrid's on the slab, corrected to the named method on a cluster that is cut from it, and so isn't independent of that hybrid's."}], "members": [{"member": "Cl", "note": "Its own record lists a doubt. One of its states has partly filled levels, and so no true spin state. ", "r²SCAN+rVV10": 0.44, "HSE06-D3(BJ)": 0.65, "rev-vdW-DF2": 0.31, "RPBE": 0.0}, {"member": "H", "note": "Its own record lists a doubt. One of its states has partly filled levels, and so no true spin state.", "r²SCAN+rVV10": 0.32, "HSE06-D3(BJ)": 0.48, "rev-vdW-DF2": 0.27, "RPBE": 0.36}], "agreement": {"margin": 0.03, "all methods but RPBE": {"on_each_member's_sign": {"agree": 2, "disagree": 0}, "on_each_pair's_order": {"agree": 1, "disagree": 0}}, "all methods": {"on_each_member's_sign": {"agree": 1, "disagree": 0, "too_close_to_tell": 1}, "on_each_pair's_order": {"agree": 0, "disagree": 1}}, "HSE06-D3(BJ) against r²SCAN+rVV10": {"on_each_member's_sign": {"agree": 2, "disagree": 0}, "on_each_pair's_order": {"agree": 1, "disagree": 0}, "mean_difference": 0.185, "mean_absolute_difference_as_percent_of_the_mean_size": 48.7, "mean_absolute_difference_in_changes_between_members_as_percent_of_their_mean_size": 41.7}, "rev-vdW-DF2 against r²SCAN+rVV10": {"on_each_member's_sign": {"agree": 2, "disagree": 0}, "on_each_pair's_order": {"agree": 1, "disagree": 0}, "mean_difference": -0.09, "mean_absolute_difference_as_percent_of_the_mean_size": 23.7, "mean_absolute_difference_in_changes_between_members_as_percent_of_their_mean_size": 66.7}, "RPBE against r²SCAN+rVV10": {"on_each_member's_sign": {"agree": 1, "disagree": 0, "too_close_to_tell": 1}, "on_each_pair's_order": {"agree": 0, "disagree": 1}, "mean_difference": -0.2, "mean_absolute_difference_as_percent_of_the_mean_size": 63.2, "mean_absolute_difference_in_changes_between_members_as_percent_of_their_mean_size": 400.0}}}, {"quantity": "the reaction energy, in eV", "methods_and_checks": [{"for": ["Cl"], "about": "Plane-wave PAW DFT on slabs in the DFT code, with no zero-point terms. A learned potential proposed the structures, r²SCAN+rVV10 converged them, and any other method is a single point on those. For five abstractions of H from silanes and germane by H or Br atoms in the gas, whose measured activation energies are 0.03 to 0.22 eV, r²SCAN+rVV10 and HSE06-D3(BJ) gave no barrier, and CCSD(T) on r²SCAN+rVV10's paths was 67% too low, so all missed our mark. The highest step of one atom's removal didn't predict the measured activation energies of eight whole etches of Si and SiO₂, and missed our mark. Three of those, all by halogens or their atoms, had a stage for which no path to a stable product was found, and the other five were off by 0.8 eV on average (about 80%). RPBE has no dispersion term, so can put a state that dispersion binds, as it does a large adsorbed molecule, far too high. The methods' agreement is therefore also counted without it."}, {"for": ["H"], "about": "Plane-wave PAW DFT on slabs in the DFT code, with no zero-point terms. A learned potential proposed the structures, r²SCAN+rVV10 converged them, and any other method is a single point on those. For five abstractions of H from silanes and germane by H or Br atoms in the gas, whose measured activation energies are 0.03 to 0.22 eV, r²SCAN+rVV10 and HSE06-D3(BJ) gave no barrier, and CCSD(T) on r²SCAN+rVV10's paths was 67% too low, so all missed our mark. The highest step of one atom's removal didn't predict the measured activation energies of eight whole etches of Si and SiO₂, and missed our mark. Three of those, all by halogens or their atoms, had a stage for which no path to a stable product was found, and the other five were off by 0.8 eV on average (about 80%). RPBE has no dispersion term, so can put a state that dispersion binds, as it does a large adsorbed molecule, far too high. The methods' agreement is therefore also counted without it. A value “on a cluster” is a hybrid's on the slab, corrected to the named method on a cluster that is cut from it, and so isn't independent of that hybrid's."}], "members": [{"member": "Cl", "note": "Its own record lists a doubt. One of its states has partly filled levels, and so no true spin state. It's to the lowest product found. The path's own is -0.99 eV in r²SCAN+rVV10. r²SCAN+rVV10 chose that product, and in rev-vdW-DF2 and RPBE the record's other one is lower.", "r²SCAN+rVV10": -1.04, "HSE06-D3(BJ)": -0.74, "rev-vdW-DF2": -1.04, "RPBE": -1.6}, {"member": "H", "note": "Its own record lists a doubt. One of its states has partly filled levels, and so no true spin state. It's to the lowest product found. The path's own is -0.60 eV in r²SCAN+rVV10. r²SCAN+rVV10 chose that product, and in rev-vdW-DF2 and RPBE the record's other one is lower.", "r²SCAN+rVV10": -0.65, "CCSD(T) on a cluster": -0.48, "HSE06-D3(BJ)": -0.35, "rev-vdW-DF2": -0.76, "RPBE": -1.37, "ωB97M-V on a cluster": -0.52}], "agreement": {"margin": 0.03, "all methods but RPBE and CCSD(T) on a cluster and ωB97M-V on a cluster": {"on_each_member's_sign": {"agree": 2, "disagree": 0}, "on_each_pair's_order": {"agree": 1, "disagree": 0}}, "all methods": {"on_each_member's_sign": {"agree": 2, "disagree": 0}, "on_each_pair's_order": {"agree": 1, "disagree": 0}}, "HSE06-D3(BJ) against r²SCAN+rVV10": {"on_each_member's_sign": {"agree": 2, "disagree": 0}, "on_each_pair's_order": {"agree": 1, "disagree": 0}, "mean_difference": 0.3, "mean_absolute_difference_as_percent_of_the_mean_size": 35.5, "mean_absolute_difference_in_changes_between_members_as_percent_of_their_mean_size": 0.0}, "rev-vdW-DF2 against r²SCAN+rVV10": {"on_each_member's_sign": {"agree": 2, "disagree": 0}, "on_each_pair's_order": {"agree": 1, "disagree": 0}, "mean_difference": -0.055, "mean_absolute_difference_as_percent_of_the_mean_size": 6.5, "mean_absolute_difference_in_changes_between_members_as_percent_of_their_mean_size": 28.2}, "RPBE against r²SCAN+rVV10": {"on_each_member's_sign": {"agree": 2, "disagree": 0}, "on_each_pair's_order": {"agree": 1, "disagree": 0}, "mean_difference": -0.64, "mean_absolute_difference_as_percent_of_the_mean_size": 75.7, "mean_absolute_difference_in_changes_between_members_as_percent_of_their_mean_size": 41.0}}}]}